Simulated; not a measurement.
{"material": "amorphous Ti₀.₆Tb₀.₄O₁.₈ on GaN", "family": "amorphous insulators on GaN and silicon carbide", "design": {"channel": "GaN", "host": "Ti", "guest": "Tb", "share": 0.4, "nitrogen": 0}, "what": "one cell of amorphous Ti₀.₆Tb₀.₄O₁.₈", "formula": "Tb14Ti21O63", "method": "Quenched from the melt with the learned potential PET-MAD, which also gave the vibrations, and relaxed with its cell in r²SCAN (our DFT code). The gap with vibrations is from one snapshot, so its difference from the gap at rest is noisy. A gap is at Γ. It passes over one filled level for every 20 anions, and up to as many empty ones that are spread over fewer than ten atoms. The optical permittivity is from r²SCAN in VASP.", "check_against_measurements": {"summary": "Barriers for holes were compared with 18 photoemission values from three groups, mostly of simple oxides on GaN. A change of insulator within one group's values was 0.63 eV off, against 1.03 eV for predicting no change, but among the metal oxides alone it was hardly better than predicting no change. Barriers for electrons failed the same check (1.6 eV off, no better than no change), and oxynitrides, the interface's own dipole and the other properties are unchecked.", "properties": {"barrier for holes": {"bar": "missed, with an error in a change of 0.63 eV, where 0.5 was allowed and predicting no change gives 1.03", "least_change_taken_as_resolved": "0.65 eV"}}, "failed": {"barrier for electrons": "an error in a change of 1.63 eV, against a bar of 0.50 and 1.60 for predicting no change"}}, "known_limit": "Against 12 measured cases on GaN and SiC, ten of this method's conduction edges were within about 0.8 eV, as often high as low. MgO's was about 3 eV too low, and that of an oxide of Al and Ti 1.5 eV too high. So a change in the barrier for electrons between insulators was no better than predicting none. Where our DFT code holds a lanthanide's 4f shell in the core, it uses pslibrary's PAW files with an added f projector. That projector was set by agreement with VASP, so a repeat in VASP isn't wholly independent.", "caveats": ["The learned potential treated Tb as Y. DFT has Tb with its 4f shell in the core, so the edges leave out any 4f levels.", "By our own rule, a cell is partly crystallised if its cations' strongest Bragg peak is over half a perfect crystal's. Glassy ones have 0.15 to 0.4 of it, and some lie between.", "The hybrid's gaps of these glasses can miss those of real films by about 2 eV either way. Silica's is 9.9 eV against a measured 8.9 (Afanas'ev and Stesmans, 2000), and MgO's barriers on GaN are 2.3 eV for holes and 0.1 for electrons, against a measured 1.2 and 2.8 (Supardan and colleagues, 2019)."], "quench_ps": 14.7, "partly_crystallised": false, "density_g_cm3": 5.393, "optical_permittivity_zz": 4.36, "gap_ev": {"r2scan": 3.626, "hse06": 4.763, "dielectric_dependent_pbe0": 5.33, "dielectric_dependent_pbe0_with_vibrations": 5.156}, "cations": {"Tb": {"anions_around": 7.0, "median_bond_angstrom": 2.327}, "Ti": {"anions_around": 5.143, "median_bond_angstrom": 1.904}}, "largest_force_left_ev_angstrom": 0.038, "structure_from_learned_potential": {"lattice_angstrom": [[10.911, 0.0, 0.0], [0.0, 10.911, 0.0], [0.0, 0.0, 10.911]], "sites_fractional": [["Tb", 0.1677, 0.93, 0.2308], ["Tb", 0.6042, 0.6061, 0.3779], ["Tb", 0.8101, 0.4027, 0.1509], ["Ti", 0.8904, 0.6249, 0.5799], ["Ti", 0.3027, 0.7728, 0.8469], ["O", 0.5178, 0.967, 0.544], ["O", 0.6086, 0.9983, 0.2091], ["Tb", 0.7287, 0.8764, 0.5687], ["O", 0.3011, 0.9864, 0.373], ["O", 0.0665, 0.7614, 0.115], ["O", 0.4346, 0.5463, 0.7641], ["O", 0.8272, 0.4009, 0.9434], ["O", 0.6766, 0.6163, 0.8221], ["Tb", 0.458, 0.8964, 0.2974], ["O", 0.6055, 0.1291, 0.7207], ["O", 0.8388, 0.7343, 0.465], ["O", 0.6359, 0.3123, 0.0648], ["O", 0.4707, 0.5229, 0.0222], ["Ti", 0.2124, 0.0656, 0.7739], ["O", 0.572, 0.0858, 0.9635], ["Ti", 0.7371, 0.9094, 0.2824], ["O", 0.1898, 0.3651, 0.3517], ["Tb", 0.0018, 0.8602, 0.7459], ["O", 0.4884, 0.7093, 0.2184], ["Ti", 0.206, 0.0604, 0.4864], ["O", 0.6307, 0.8157, 0.3763], ["Ti", 0.9516, 0.4542, 0.8518], ["Ti", 0.733, 0.7727, 0.8617], ["O", 0.4183, 0.2404, 0.2053], ["O", 0.7425, 0.2264, 0.2467], ["O", 0.928, 0.2458, 0.5101], ["O", 0.1914, 0.8948, 0.8362], ["O", 0.3426, 0.1775, 0.507], ["O", 0.6492, 0.763, 0.0074], ["O", 0.3807, 0.09, 0.7334], ["Ti", 0.4917, 0.3762, 0.1124], ["Ti", 0.5059, 0.6856, 0.0579], ["O", 0.79, 0.998, 0.4094], ["O", 0.1844, 0.2273, 0.1274], ["O", 0.2155, 0.4794, 0.0895], ["Ti", 0.9567, 0.1384, 0.6621], ["O", 0.3011, 0.715, 0.6713], ["O", 0.0287, 0.0686, 0.8078], ["O", 0.5183, 0.4491, 0.265], ["Ti", 0.7002, 0.1264, 0.1199], ["Tb", 0.4112, 0.3317, 0.3897], ["Ti", 0.4376, 0.8165, 0.6031], ["Ti", 0.9274, 0.8831, 0.0802], ["O", 0.0466, 0.9993, 0.087], ["O", 0.842, 0.7954, 0.2007], ["Tb", 0.9433, 0.655, 0.303], ["O", 0.4347, 0.8676, 0.7771], ["O", 0.0079, 0.5161, 0.1675], ["O", 0.7194, 0.5353, 0.5597], ["O", 0.4611, 0.494, 0.5171], ["O", 0.0834, 0.0584, 0.3708], ["Ti", 0.4874, 0.1299, 0.5865], ["Ti", 0.1847, 0.7438, 0.5097], ["O", 0.9756, 0.2849, 0.1881], ["O", 0.9766, 0.6024, 0.9293], ["O", 0.3853, 0.7772, 0.9938], ["O", 0.3642, 0.775, 0.4577], ["O", 0.8338, 0.0149, 0.1702], ["O", 0.6652, 0.9034, 0.7829], ["Tb", 0.2963, 0.4409, 0.8916], ["Ti", 0.0994, 0.6114, 0.0401], ["Ti", 0.3284, 0.1595, 0.0791], ["O", 0.115, 0.7768, 0.3643], ["O", 0.0816, 0.3611, 0.8955], ["O", 0.2128, 0.6336, 0.9039], ["O", 0.5676, 0.7182, 0.6033], ["O", 0.3988, 0.2936, 0.9817], ["O", 0.1329, 0.1679, 0.6294], ["O", 0.2107, 0.5747, 0.4999], ["O", 0.0475, 0.7158, 0.6117], ["O", 0.8969, 0.9895, 0.6263], ["O", 0.8834, 0.8494, 0.9248], ["Ti", 0.5332, 0.013, 0.8216], ["Tb", 0.6878, 0.2572, 0.8701], ["Tb", 0.0911, 0.3982, 0.5412], ["Ti", 0.1253, 0.3772, 0.1991], ["O", 0.5751, 0.2435, 0.4986], ["O", 0.845, 0.2369, 0.736], ["O", 0.2442, 0.4207, 0.6827], ["O", 0.2296, 0.1322, 0.9191], ["O", 0.7636, 0.5492, 0.2728], ["O", 0.6312, 0.3878, 0.7278], ["Tb", 0.0257, 0.1786, 0.9889], ["Tb", 0.9099, 0.1458, 0.3316], ["O", 0.1891, 0.9313, 0.593], ["Tb", 0.7496, 0.3361, 0.5746], ["O", 0.8326, 0.7472, 0.7071], ["Ti", 0.5966, 0.5485, 0.6996], ["Ti", 0.3354, 0.5425, 0.6182], ["O", 0.8135, 0.1574, 0.9977], ["O", 0.9395, 0.4733, 0.6838], ["O", 0.9627, 0.5268, 0.4579], ["O", 0.3341, 0.0012, 0.1346]]}, "structure_after_r2scan": {"lattice_angstrom": [[11.09, -0.147, 0.062], [-0.147, 10.876, -0.075], [0.062, -0.075, 10.822]], "sites_fractional": [["Tb", 0.1717, 0.9245, 0.2216], ["Tb", 0.6146, 0.6049, 0.381], ["Tb", 0.8154, 0.3991, 0.1473], ["Ti", 0.8894, 0.6212, 0.5791], ["Ti", 0.3019, 0.7762, 0.8518], ["O", 0.516, 0.9636, 0.5379], ["O", 0.6104, 0.0022, 0.215], ["Tb", 0.7323, 0.8729, 0.5673], ["O", 0.2985, 0.9775, 0.3717], ["O", 0.0649, 0.7616, 0.1117], ["O", 0.4311, 0.5438, 0.7684], ["O", 0.8166, 0.4158, 0.9381], ["O", 0.6677, 0.6191, 0.8166], ["Tb", 0.4631, 0.8955, 0.3084], ["O", 0.6038, 0.1266, 0.7182], ["O", 0.8368, 0.7285, 0.4646], ["O", 0.6358, 0.3096, 0.0742], ["O", 0.4714, 0.5242, 0.0271], ["Ti", 0.2119, 0.0698, 0.7715], ["O", 0.5824, 0.0835, 0.9623], ["Ti", 0.7379, 0.9111, 0.2788], ["O", 0.1878, 0.365, 0.353], ["Tb", 0.0043, 0.8575, 0.7462], ["O", 0.4888, 0.7114, 0.2214], ["Ti", 0.2036, 0.0533, 0.4842], ["O", 0.636, 0.8149, 0.3762], ["Ti", 0.9458, 0.4605, 0.8501], ["Ti", 0.7305, 0.7726, 0.86], ["O", 0.4102, 0.2488, 0.2062], ["O", 0.7483, 0.2264, 0.2551], ["O", 0.933, 0.2417, 0.5109], ["O", 0.196, 0.9003, 0.839], ["O", 0.3425, 0.1702, 0.5055], ["O", 0.6469, 0.7659, 0.0079], ["O", 0.3805, 0.0831, 0.7327], ["Ti", 0.4951, 0.3789, 0.1167], ["Ti", 0.5031, 0.6892, 0.0598], ["O", 0.7951, 0.9975, 0.4069], ["O", 0.1835, 0.2354, 0.1232], ["O", 0.2154, 0.4861, 0.0909], ["Ti", 0.9573, 0.1355, 0.664], ["O", 0.3006, 0.7151, 0.6767], ["O", 0.0294, 0.0672, 0.8085], ["O", 0.5203, 0.4512, 0.2716], ["Ti", 0.7014, 0.1313, 0.1244], ["Tb", 0.4074, 0.3343, 0.396], ["Ti", 0.4415, 0.8124, 0.6053], ["Ti", 0.9267, 0.8843, 0.08], ["O", 0.0455, 0.0029, 0.09], ["O", 0.8451, 0.7975, 0.2035], ["Tb", 0.9454, 0.6557, 0.3007], ["O", 0.4386, 0.864, 0.7804], ["O", 0.0076, 0.5158, 0.161], ["O", 0.7172, 0.5296, 0.5577], ["O", 0.461, 0.4948, 0.5272], ["O", 0.0869, 0.0518, 0.3657], ["Ti", 0.4835, 0.1263, 0.5853], ["Ti", 0.1853, 0.7423, 0.5098], ["O", 0.9791, 0.2857, 0.1876], ["O", 0.9794, 0.612, 0.9201], ["O", 0.3826, 0.7792, 0.0006], ["O", 0.3639, 0.7717, 0.4625], ["O", 0.8296, 0.0143, 0.1601], ["O", 0.6678, 0.9028, 0.7797], ["Tb", 0.2945, 0.4374, 0.8954], ["Ti", 0.0975, 0.6114, 0.0359], ["Ti", 0.326, 0.1681, 0.0748], ["O", 0.1195, 0.7704, 0.3631], ["O", 0.0717, 0.3713, 0.901], ["O", 0.2144, 0.6336, 0.9033], ["O", 0.569, 0.717, 0.5999], ["O", 0.4089, 0.2946, 0.9792], ["O", 0.1347, 0.1626, 0.6285], ["O", 0.2131, 0.5723, 0.5029], ["O", 0.0453, 0.7088, 0.6104], ["O", 0.9014, 0.9848, 0.6252], ["O", 0.8808, 0.8514, 0.9241], ["Ti", 0.538, 0.0095, 0.8211], ["Tb", 0.6857, 0.2584, 0.8723], ["Tb", 0.0887, 0.3986, 0.5408], ["Ti", 0.1269, 0.3812, 0.1989], ["O", 0.57, 0.2443, 0.5005], ["O", 0.842, 0.2295, 0.7364], ["O", 0.2392, 0.4187, 0.6853], ["O", 0.2269, 0.1525, 0.9108], ["O", 0.7682, 0.548, 0.2695], ["O", 0.6286, 0.3845, 0.7268], ["Tb", 0.0257, 0.1825, 0.9896], ["Tb", 0.9194, 0.1439, 0.3284], ["O", 0.18, 0.9235, 0.5907], ["Tb", 0.7516, 0.3309, 0.5733], ["O", 0.8333, 0.7446, 0.7072], ["Ti", 0.5898, 0.5414, 0.6951], ["Ti", 0.3321, 0.5427, 0.624], ["O", 0.8171, 0.1774, 0.0065], ["O", 0.9309, 0.4681, 0.6806], ["O", 0.9612, 0.5235, 0.4549], ["O", 0.3313, 0.0115, 0.1256]]}, "run_times": ["r²SCAN and HSE06 on the channel's crystal in our DFT code (4 atoms): 11 s on 16 vCPUs (Intel Xeon).", "melt, quench and vibrations of the glass with PET-MAD, 6 runs (98 atoms): 2,085 to 2,365 s each on 4 vCPUs (AMD EPYC).", "r²SCAN relaxation of the glass in our DFT code, 6 runs (98 atoms): 110 to 521 s each on 16 vCPUs (AMD EPYC, Intel Xeon).", "levels of the glass in our DFT code, once with HSE06 and twice with dielectric-dependent PBE0, 6 runs (98 atoms): 219 to 518 s each on 16 vCPUs (AMD EPYC, Intel Xeon).", "melt and quench of the insulator on the channel with PET-MAD, 10 runs (289 atoms): 885 to 2,117 s each on 16 vCPUs (AMD EPYC, Intel Xeon).", "r²SCAN relaxation of the stack in our DFT code, 10 runs (379 atoms): 590 to 1,278 s each on 16 vCPUs (AMD EPYC, Intel Xeon)."]}